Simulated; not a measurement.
{"formula": "CaLaGa4", "space_group": "Immm", "property": "electric field gradients and quadrupole couplings", "method": {"name": "r²SCAN", "program": "dft", "known_error": "In our tests on 74 crystals, 83 quadrupole couplings of various elements lay typically 10% from the measured ones, and within 25% four times in five, though small ones can be far off."}, "notes": ["The gradients are for atoms at rest. Vzz is the tensor's principal value of largest size. A coupling is the size of eQVzz/h, for the isotope's tabulated quadrupole moment Q (Stone, IAEA, INDC(NDS)-0833, 2021)."], "caution": "Some of these results are doubtful; see the notes after them.", "values": {"sites": {"Ca": {"Vzz_1e21_V_per_m2": -1.05, "asymmetry": 0.11, "isotope": "43Ca", "quadrupole_coupling_size_MHz": 1.04, "highest_NQR_line_MHz": 0.222}, "La": {"Vzz_1e21_V_per_m2": -3.14, "asymmetry": 0.05, "isotope": "139La", "quadrupole_coupling_size_MHz": 15.7, "highest_NQR_line_MHz": 3.35}, "Ga": {"Vzz_1e21_V_per_m2": 3.17, "asymmetry": 0.01, "Vzz_axis": "at 78° to its shortest bond (to Ga)", "isotope": "69Ga", "quadrupole_coupling_size_MHz": 13.1, "highest_NQR_line_MHz": 6.54}}}, "structure": {"cell": {"a": 4.284, "b": 7.334, "c": 8.991}, "sites": [["Ca", "2a", 0, 0, 0], ["La", "2c", 0.5, 0.5, 0], ["Ga", "8l", 0, 0.3314, 0.2417]], "relaxed_in": "r²SCAN", "starting_structure": "a calculated one from the Alexandria database"}, "ground_state": {"method": "r²SCAN", "program": "dft", "energy_above_hull_meV_per_atom": 17, "magnetic_order": "none"}, "notes_on_the_results": {"notes": ["Among the atoms of Ga, Vzz lies along 2 different directions.", "By Löwdin's projections, Ga's p orbital along the axis of Vzz holds 0.84 electrons, and the two across it 0.78 each on average. These counts move charge from anions to cations, so they compare only between sites with like neighbours, and to about 0.03 electron. In our tests an imbalance of under 0.2 electron followed the gradient poorly.", "At Ca and La, a coarser mesh of k-points may change the gradient by up to a quarter, or by 0.04 × 10²¹ V/m² where it is small."]}, "run_times": {"this_property": ["r²SCAN single point with electric field gradients, 2 runs (6 atoms): 14 s (1,536 k-points) and 22 s (2,880 k-points) on 16 vCPUs (AMD EPYC).", "r²SCAN single point (6 atoms, 720 k-points): 24 s on 4 vCPUs (AMD EPYC).", "Together these used 11 vCPU-minutes."]}}